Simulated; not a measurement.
{"fragment": "CH3N(CH3)CH2CH2NCH2", "formula": "C5H12N2", "face": "CoSi₂(110)", "about": "Part of a network of reactions for the thermal atomic layer deposition of CoSi2 on itself. The slab was cut from the crystal at rev-vdW-DF2's lattice (a = 5.349 Å), and is 7.6 Å thick, with its lowest 60% of atoms held and Co and Si outermost. In rev-vdW-DF2 its surface energy is 16% above that of the lowest face that was tried, (111), at chemical potentials midway between those of the film's equilibria with its two neighbouring solids. In rev-vdW-DF2's tests of this slab with Cl, CO and an adatom, a finer k-mesh than the energies' moved an energy of adsorption by up to 0.03 eV (1.8%), a wider cell (where the site was the same) by 0.02 eV (1.3%), and more held layers by 0.03 eV (1.8%), where the percentages are of those energies' mean size.", "method": "Plane-wave PAW DFT. rev-vdW-DF2 made the structures and vibrations, from starts that learned potentials proposed, and r²SCAN+rVV10, optB88-vdW and RPBE are single points on those structures. optB88-vdW is close kin to rev-vdW-DF2, so their agreement shows little, and RPBE has no dispersion, so it binds large fragments too weakly. A star marks what is adsorbed. Each fragment is alone in its cell on a clean face, where a film that grows is crowded and rough. Energies are electronic, with no zero-point energy unless they say so. The slab is Co30Si60, with its lowest 54 atoms held, in a cell of 1.21 nm² by 25 Å, with a dipole correction. Its k-mesh is 2×2 shifted for structures and 3×3 shifted for energies, which are extrapolated from a Gaussian smearing of 0.2 eV. Each energy had a search for lower electronic states. rev-vdW-DF2's also tested for a magnet, and the other methods have spin only where it found one. Free molecules and solids were relaxed in rev-vdW-DF2 too, in cells and meshes of their own, and each method has one cutoff for them and the slab. Atoms count as bonded within 1.22 times the sum of their covalent radii plus 0.1 Å, and hollows of different stacking aren't told apart. Wavenumbers are with the slab held still, so by the reduced mass the stretch of a bond to one of its atoms is too low, by up to about half where that atom is much the lighter.", "search": "The learned potential PET-MAD relaxed 112 starts, which were made by docking it at random sites. It then tried 96 changes to the lowest. Another learned potential relaxed 144 more starts. DFT relaxed 5 of the proposed structures.", "known_errors": ["Against 9 binding energies of H, O and small molecules on Ru, Rh and Ir, derived from measurements, the mean absolute error was 0.33 eV (29% of the mean size) in rev-vdW-DF2, 0.49 (43%) in r²SCAN+rVV10, 0.33 (29%) in optB88-vdW and 0.29 (25%) in RPBE. In rev-vdW-DF2, all of them were too strong. RPBE's error is mostly that of NH₃ and two alkanes, which it binds too weakly or not at all. In rev-vdW-DF2, 7 differences between them of over 0.2 eV (0.61 on average) were 25% off, and 100% had the right sign. So rev-vdW-DF2 missed our pass mark (0.2 eV and 25%, with differences under 50% off and 85% right in sign). Trends between faces are barely tested. No measured case had a halogen, a precursor or a large ligand, or was on Mo or a compound.", "A random 75 early fragments were searched again, about three times as hard and from another seed. In rev-vdW-DF2 that found a state over 0.1 eV lower (3% of a mean formation energy) in 6 of them, by at most 0.8 eV. The larger ones among them had had about 50 to 65 starts on PET-MAD, where later ones have 112."], "first_starts_that_became_something_else_on_PET-MAD": {"CH3N(CH3)CH2CH2NCH* + H*": 1}, "adsorption_energy_eV": {"reaction": "CH3N(CH3)CH2CH2NCH2(g) → CH3N(CH3)CH2CH2NCH2*", "rev-vdW-DF2": -2.61, "r²SCAN+rVV10": -2.97, "optB88-vdW": -2.71, "RPBE": -1.02, "range": "1.95 eV, 84% of their mean size (0.36 eV without RPBE)", "signs": "agree"}, "formation_energy_eV": {"reaction": "5 CH4(g) + 2 NH3(g) → CH3N(CH3)CH2CH2NCH2* + 7 H2(g)", "rev-vdW-DF2": 3.58, "r²SCAN+rVV10": 4.01, "optB88-vdW": 3.4, "RPBE": 6.19, "range": "2.79 eV, 65% of their mean size (0.61 eV without RPBE)", "signs": "agree"}, "desorption": {"about": "Whole, by detailed balance with an ideal gas, assuming that every collision sticks with no barrier, on 15 sites a nm². It may react sooner. The adsorbate's atoms vibrate harmonically on a rigid slab, with imaginary modes and those under 50 cm⁻¹ raised to that, which understates the entropy of what is loosely bound.", "°C": [200, 300, 400], "rev-vdW-DF2_zero_point_change_on_adsorbing_eV": 0.1, "free_energy_of_adsorption_at_10_Pa_eV": {"rev-vdW-DF2": [-0.97, -0.64, -0.31], "r²SCAN+rVV10": [-1.33, -1.0, -0.67], "optB88-vdW": [-1.06, -0.74, -0.41], "RPBE": [0.63, 0.96, 1.28]}, "log10_rate_constant_per_s": {"rev-vdW-DF2": [-6.4, -1.8, 1.5], "r²SCAN+rVV10": [-10.2, -4.9, -1.2], "optB88-vdW": [-7.4, -2.6, 0.8], "RPBE": [10.6, 12.3, 13.4], "range": [20.8, 17.2, 14.6], "range_without_RPBE": [3.8, 3.1, 2.7]}}, "in_rev-vdW-DF2": {"bonded": "C to 1 Si; N to 1 Si", "bonds_to_the_slab_Å": {"C1–Si(s)": [1.93], "N4–Si(s)": [1.74]}, "own_bonds_Å": {"C1–N4": 1.45, "N4–C5": 1.45, "C5–C8": 1.52, "C8–N11": 1.49, "N11–C12": 1.48, "N11–C16": 1.48}, "bader_charge_e": -1.24, "bader_charges_e": {"C1": -0.28, "N4": -1.41, "C5": 0.36, "C8": 0.3, "N11": -0.93, "C12": 0.29, "C16": 0.29}, "work_function_eV": {"clean": 5.09, "with_it": 3.96}, "largest_move_of_a_slab_atom_Å": 0.32, "wavenumbers_cm-1": "75 82 117 131 150 210 241 283 295 316 332 381 446 457 485 538 632 689 767 895 914 974 998 1023 1050 1081 1112 1131 1149 1156 1181 1211 1269 1289 1325 1356 1387 1401 1409 1416 1423 1428 1433 1445 1449 2835 2872 2874 2889 2897 2919 2961 2980 2986 3007 3024 3044", "poses_and_their_eV_above_it_on_the_structures_mesh": [["C to 1 Si; N to 1 Si", 0.0], ["C to 1 Si; N to 1 Si; N to 1 Co", 0.03], ["C to 1 Co and 1 Si; N to 2 Si; N to 1 Co", 0.31], ["C to 1 Si; N to 1 Co and 1 Si; N to 1 Co", 0.35]], "structure_Å": "C1 0.00 0.00 1.69; H2 0.13 0.92 2.29; H3 0.59 -0.80 2.19; N4 -1.40 -0.34 1.56; C5 -2.11 -0.67 2.78; H6 -3.19 -0.51 2.63; H7 -1.79 0.03 3.58; C8 -1.83 -2.09 3.25; H9 -2.03 -2.18 4.33; H10 -0.77 -2.32 3.08; N11 -2.62 -3.14 2.55; C12 -4.03 -3.08 3.01; H13 -4.61 -3.88 2.52; H14 -4.07 -3.21 4.11; H15 -4.49 -2.12 2.75; C16 -2.08 -4.44 3.03; H17 -1.03 -4.55 2.71; H18 -2.14 -4.49 4.13; H19 -2.66 -5.27 2.60; Si(s) 0.75 0.30 -0.06; Si(s) -2.06 -0.59 -0.03"}, "run_times": ["a search for a fragment's poses with the learned potential PET-MAD (109 atoms): 1,273 s on 16 vCPUs (AMD EPYC).", "relaxations with a learned potential, and not DFT (109 atoms): 32 s on one shared H100.", "rev-vdW-DF2 relaxation of a slab, 6 runs (90 to 109 atoms): 25 to 431 s each on 16 vCPUs (AMD EPYC, Intel Xeon).", "rev-vdW-DF2 single point on a slab, with a search for lower electronic states, 4 runs (90 to 109 atoms): 59 to 686 s each on 16 vCPUs (AMD EPYC, Intel Xeon).", "r²SCAN+rVV10 single point on a slab, with a search for lower electronic states, 2 runs (90 to 109 atoms): 132 to 203 s each on 16 vCPUs (AMD EPYC).", "optB88-vdW single point on a slab, with a search for lower electronic states, 2 runs (90 to 109 atoms): 53 to 154 s each on 16 vCPUs (AMD EPYC, Intel Xeon).", "RPBE single point on a slab, with a search for lower electronic states, 2 runs (90 to 109 atoms): 38 to 65 s each on 16 vCPUs (AMD EPYC, Intel Xeon).", "rev-vdW-DF2 force constants of an adsorbate by finite differences in the DFT code, 4 runs (109 atoms): 496 to 668 s each on 16 vCPUs (AMD EPYC, Intel Xeon)."]}